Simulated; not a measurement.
{"series": "3 layers of WSe₂, stacked as AbA BcB CaC", "what_changes": "the density of added electrons", "about": "These values are gathered from the members' own records, and the series may have further members that aren't given here. A pair of members is compared in the methods that have both. The methods disagree on it if two put it in opposite orders, each by more than any stated margin, and it's otherwise too close to tell if one is within that margin. Signs are counted likewise. A percentage is null where the mean size is within the margin. Agreement between methods doesn't show that they're right.", "quantities": [{"quantity": "the potential's step in the stack, in mV", "methods_and_checks": ["Plane-wave PAW DFT in VASP, for free-standing layers with static nuclei, each in its method's own structure. Each layer's type of structure is assumed, and it may never have been made in that form. A stacking's letters are its planes' sites from the bottom, with capitals for the anions and a space between layers. A step is the electrostatic potential in the vacuum above less that below. With carriers, r²SCAN+rVV10's steps are 38% off those measured in bilayers over one gate, and mostly too high. The atoms are held."], "members": [{"member": "−3×10¹³ electrons/cm²", "r²SCAN+rVV10": -35.7, "rev-vdW-DF2": -39.9, "rev-vdW-DF2 with spin–orbit coupling": -20.5, "LDA": -73.7}, {"member": "−1×10¹³ electrons/cm²", "r²SCAN+rVV10": -72.9, "rev-vdW-DF2": -84.3, "rev-vdW-DF2 with spin–orbit coupling": -46.7, "LDA": -111.8}, {"member": "−0.3×10¹³ electrons/cm²", "r²SCAN+rVV10": -88.2, "rev-vdW-DF2": -99.9, "rev-vdW-DF2 with spin–orbit coupling": -79.3, "LDA": -126.2}, {"member": "0×10¹³ electrons/cm²", "r²SCAN+rVV10": -95.2, "rev-vdW-DF2": -106.7, "rev-vdW-DF2 with spin–orbit coupling": -105.9, "LDA": -132.7}, {"member": "+0.3×10¹³ electrons/cm²", "r²SCAN+rVV10": -82.9, "rev-vdW-DF2": -96.6, "rev-vdW-DF2 with spin–orbit coupling": -94.8, "LDA": -122.7}, {"member": "+1×10¹³ electrons/cm²", "r²SCAN+rVV10": -59.1, "rev-vdW-DF2": -75.8, "rev-vdW-DF2 with spin–orbit coupling": -72.4, "LDA": -101.7}, {"member": "+3×10¹³ electrons/cm²", "r²SCAN+rVV10": -19.9, "rev-vdW-DF2": -34.9, "rev-vdW-DF2 with spin–orbit coupling": -29.5, "LDA": -56.6}], "agreement": {"margin": 0.5, "all methods": {"on_each_member's_sign": {"agree": 7, "disagree": 0}, "on_each_pair's_order": {"agree": 18, "disagree": 3}}, "rev-vdW-DF2 against r²SCAN+rVV10": {"on_each_member's_sign": {"agree": 7, "disagree": 0}, "on_each_pair's_order": {"agree": 21, "disagree": 0}, "mean_difference": -12.0, "mean_absolute_difference_as_percent_of_the_mean_size": 18.6, "mean_absolute_difference_in_changes_between_members_as_percent_of_their_mean_size": 13.2}, "rev-vdW-DF2 with spin–orbit coupling against r²SCAN+rVV10": {"on_each_member's_sign": {"agree": 7, "disagree": 0}, "on_each_pair's_order": {"agree": 18, "disagree": 3}, "mean_difference": 0.686, "mean_absolute_difference_as_percent_of_the_mean_size": 21.1, "mean_absolute_difference_in_changes_between_members_as_percent_of_their_mean_size": 54.2}, "LDA against r²SCAN+rVV10": {"on_each_member's_sign": {"agree": 7, "disagree": 0}, "on_each_pair's_order": {"agree": 21, "disagree": 0}, "mean_difference": -38.8, "mean_absolute_difference_as_percent_of_the_mean_size": 59.8, "mean_absolute_difference_in_changes_between_members_as_percent_of_their_mean_size": 6.5}}}]}